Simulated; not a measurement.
{"formula": "Pd3S", "space_group": "Cmcm", "property": "dilute substitutional solute", "of": {"solute": "Ni"}, "method": {"name": "r²SCAN supercell, relaxed in a fixed cell and corrected for its strain", "program": "dft", "known_error": "In pure non-magnetic metals, plain r²SCAN missed 22 measured heats of solution by 0.13 eV on average and up to 0.5, 32 changes of volume by 0.6 Å³ and up to 3.8, with transition metals' the worst, and 18 bindings with a vacancy by 0.07 eV and up to 0.2, and all three heats at saturation were 0.3 to 0.7 eV too high; no compound was checked."}, "notes": ["One atom of Ni took the place of one of Pd or S in a supercell of 64 atoms that repeats every 10.7 Å, and the atoms were relaxed in the fixed cell. Each of three unlike sites was calculated.", "An element's sites are numbered in the order in which the structure lists them."], "caution": "Some of these results are doubtful; see the notes after them.", "structure": {"cell": {"a": 7.357, "b": 5.353, "c": 6.41}, "sites": [["Pd", "4a", 0, 0, 0], ["Pd", "8g", 0.1942, 0.3451, 0.25], ["S", "4c", 0, 0.6918, 0.25]], "relaxed_in": "r²SCAN", "starting_structure": "a calculated one from the Materials Project"}, "values": {"replaces": "Pd", "site": ["Pd", "4a", 0, 0, 0], "heat_of_solution_from_its_element_eV": 0.17, "chemical_potential_of_the_replaced_atom_for_that_heat_from_its_element_eV": -0.06, "heat_of_solution_at_saturation_eV": 0.25, "change_of_volume_Å3_per_solute_atom": -4.6}, "ground_state": {"method": "r²SCAN", "program": "dft", "energy_above_hull_meV_per_atom": 0, "magnetic_order": "none"}, "notes_on_the_results": {"notes": ["Its heat of solution on Pd1 is 0.17 eV, counted from ferromagnetic fcc Ni (space group Fm-3m). That is for the growth of the host that favours the solute most, with a chemical potential, counted from the element at 0 K, of −0.06 eV for Pd, in equilibrium with solid Pd₁₆S₇ from the Materials Project. The heat would be 0.39 eV on Pd2 and 1.92 eV on S, in the growth that favours each. So those differences needn't be site preferences. The Ni prefers the site of Pd1 to that of S by 1.91 eV where the host is grown poorest in Pd, and the site of Pd1 to that of S by 1.70 eV where it is poorest in S. At saturation the heat on Pd1 is 0.25 eV, with chemical potentials, counted from the elements at 0 K, of −0.04 eV for Ni and −0.02 eV for Pd, in equilibrium with solid NiPd₃ (structure by analogy) and solid Ni₃S₂ from the Materials Project. That heat depends on how stable solid NiPd₃ really is, for which only a predicted structure was used. The higher the heat at saturation, the less dissolves.", "With the Ni on Pd1, relaxing moves the nearest atoms: 2 S by 0.14 Å inwards. The Ni stays on the site, and as nearest neighbours has 2 S at 2.16 Å. By the cell's stress and the host's bulk modulus, each atom of Ni would shrink the crystal by 4.6 Å³, or 29% of a mean atom's volume. The Ni has next to no moment.", "On Pd2 the Ni would change the volume by −4.5 Å³, has next to no moment, and has 2 S at 2.20 to 2.24 Å and 2 Pd at 2.77 Å. On S it would change the volume by −1.7 Å³, ends 0.88 Å off the site, has a moment of 1.25 μB, and has 7 Pd at 2.40 to 2.69 Å.", "No site between the atoms was calculated. Each cell was relaxed again after the Ni had been pushed 0.3 Å off its place, so that no symmetry could hold it. That lowered the cell's energy by 0.07 eV for the lone Ni on S, and the results above are for that form. A lower form may still have been missed. Zero-point motion and the entropy of vibrations are left out."]}, "run_times": {"this_property": ["Choice of a supercell: 2 s on 16 vCPUs (AMD EPYC).", "r²SCAN single point (8 atoms, 1,152 k-points): 7 s on 16 vCPUs (AMD EPYC).", "r²SCAN single point, 10 runs: from 11 s (8 atoms, 1,152 k-points) to 19 min (64 atoms, 144 k-points, spin-polarised) on 16 vCPUs (AMD EPYC), summing to 44 min.", "r²SCAN relaxation in a fixed cell, 15 runs (64 atoms, 3×3×3 k-mesh): from 46 s (5 steps) to 24 min (spin-polarised, 16 steps) on 16 vCPUs (AMD EPYC), summing to 65 min.", "Together these used 29 vCPU-hours.", "Its runs, timed or not, include those on the perfect crystal, but not any shared ones behind its elements' energies and its competing phases."]}}